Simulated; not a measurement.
{"formula": "Ca4SbNSe", "space_group": "Cmcm", "property": "spin–orbit splittings at the band edges", "method": {"name": "r²SCAN with spin–orbit coupling", "program": "dft", "known_error": "In our tests on 11 semiconductors with no atom heavier than tellurium, r²SCAN's split-off energies were typically 5% under the measured ones (in Carrier and Wei, arXiv:cond-mat/0403409), while its gaps are usually too narrow, and its spin splittings have had only one test against measurement (Sakano et al., arXiv:1205.3005)."}, "notes": ["The bands, and so the gap, were made self-consistent with spin–orbit coupling, with no atom moved.", "The crystal has an inversion, which with time reversal keeps every level twofold, so no band's spins are split.", "Coordinates of k are in the reciprocal axes of the conventional cell.", "The remaining notes are on the crystal's structure and ground state.", "Without spin–orbit coupling, a narrow gap in r²SCAN+rVV10 of a compound of Sb, Te, Hg or Tl can be too wide as well as too narrow."], "structure": {"cell": {"a": 6.639, "b": 15.485, "c": 6.658}, "sites": [["Ca", "4c", 0, 0.0892, 0.25], ["Ca", "4c", 0, 0.4074, 0.25], ["Ca", "8d", 0.25, 0.25, 0], ["Sb", "4c", 0, 0.6064, 0.25], ["N", "4c", 0, 0.2472, 0.25], ["Se", "4c", 0, 0.8887, 0.25]], "relaxed_in": "r²SCAN+rVV10", "starting_structure": "a calculated one from the Alexandria database"}, "values": {"r²SCAN_gap_without_the_coupling_eV": 1.12, "r²SCAN_gap_with_the_coupling_eV": 1.04, "valence_top_at": "Γ", "conduction_bottom_at": "zone-boundary point k = (0, 1, 0)", "valence_split_off_energy_eV": 0.28, "valence_spin_splitting_meV": 0, "valence_spin_splitting_coefficient_α_eV_Å": 0, "conduction_spin_splitting_meV": 0, "conduction_spin_splitting_coefficient_α_eV_Å": 0}, "ground_state": {"method": "r²SCAN+rVV10", "program": "dft", "energy_above_hull_meV_per_atom": 83, "magnetic_order": "none"}, "notes_on_the_results": {"notes": ["Without the coupling, the valence edge at Γ has three levels within 106 meV. With it, the second pair of levels there lies 74 meV lower than the first, and the third 326 meV lower. That fits one threefold level which the crystal field has split, with a split-off energy of 279 meV, though the levels' orbitals weren't examined.", "Without the coupling, the conduction edge isn't a threefold level that lies clear of the other bands, so it gets no split-off energy."]}, "run_times": {"this_property": ["r²SCAN single point, 2 runs (14 atoms): 13 s (36 k-points) and 21 s (120 k-points) on 4 vCPUs (AMD EPYC).", "r²SCAN single point with band energies (14 atoms, 36 k-points, bands at 48 k-points): 9 s on 16 vCPUs (AMD EPYC).", "r²SCAN single point with band energies (14 atoms, 36 k-points, bands at 9 k-points): 15 s on 4 vCPUs (AMD EPYC).", "r²SCAN+SOC single point with band energies (14 atoms, 36 k-points, with a search for the band edges over many further k-points): 19 s on 16 vCPUs (AMD EPYC).", "Together these used 11 vCPU-minutes."]}}